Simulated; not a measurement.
{"formula": "Mg2Pd2In", "space_group": "R-3m", "property": "relaxed structure and formation energy", "method": {"name": "r²SCAN", "program": "dft", "known_error": "On alloys and other crystals with few anions or none in our tests, it missed measured formation enthalpies by 0.05 eV per atom and volumes by 1.5% on average. Its competing phases and elements may have used any of our builds. Put on one zero, their energies agreed within 0.13 meV per atom in nine of ten, but about one magnetic run in fifty ended in another state."}, "notes": ["The hull is built from a list of measured and predicted phases of these elements, in the same method. Most of those were relaxed by a learned potential and then loosely by DFT, which in a few left the potential's cell as it was.", "In our tests the cohesive energies of 22 transition metals missed by 0.4 eV per atom on average, and a compound carries its elements' errors in proportion.", "The states at the Fermi level are averaged over about 0.1 eV.", "The formation energy is relative to hcp Mg, fcc Pd (ferromagnetic in r²SCAN, unlike the real metal; the moments lower that metal by about 10 meV per Pd atom) and tetragonal In."], "structure": {"cell": {"a": 4.529, "c": 14.614}, "sites": [["Mg", "6c", 0, 0, 0.2142], ["Pd", "6c", 0, 0, 0.4031], ["In", "3a", 0, 0, 0]], "relaxed_in": "r²SCAN", "before_relaxation": {"source": "a guess, made by putting other elements into a known structure and scaling its cell", "space_group": "C2/c", "cell": {"a": 9.444, "b": 5.341, "c": 7.589, "beta": 104.73}, "sites": [["Mg", "8f", 0.1489, 0.1465, 0.1492], ["Pd", "8f", 0.1339, 0.362, 0.5028], ["In", "4e", 0, 0.6522, 0.25]]}}, "values": {"formation_energy_eV_per_atom": -0.587, "energy_above_hull_meV_per_atom": 28, "cohesive_energy_eV_per_atom": 3.39, "band_gap_eV": 0.0, "states_at_fermi_level_per_eV_per_atom": 0.34, "unenhanced_sommerfeld_coefficient_mJ_per_K2_per_mol_of_atoms": 0.8, "density_g_per_cm3": 7.22, "volume_Å3_per_atom": 17.31, "magnetic_order": "none", "dimensions_of_bonding": 3, "is_polar": false, "nearest_neighbours_Å": {"Mg–Pd": 2.71, "Pd–In": 2.81}, "neighbours": {"Mg": "4 Pd (3 at 2.71 and 1 at 2.76 Å), 3 Mg at 2.96 Å and 4 In (1 at 3.13 and 3 at 3.14 Å)", "Pd": "4 Mg (3 at 2.71 and 1 at 2.76 Å), 3 In at 2.81 Å and 1 Pd at 2.83 Å", "In": "6 Pd at 2.81 Å and 8 Mg (2 at 3.13 and 6 at 3.14 Å)"}, "lowest_mixture_of_other_formulas": [{"formula": "MgPd", "space_group": "Pm-3m", "share_of_atoms": 0.4, "formation_energy_eV_per_atom": -0.717, "structure_is_from": "the Materials Project"}, {"formula": "MgPd2In2", "space_group": "P-3m1", "share_of_atoms": 0.333, "formation_energy_eV_per_atom": -0.617, "structure_is_from": "Alexandria"}, {"formula": "Mg2PdIn", "space_group": "P4/mmm", "share_of_atoms": 0.267, "formation_energy_eV_per_atom": -0.461, "structure_is_from": "Alexandria"}], "energy_above_that_mixture_meV_per_atom": 28}, "notes_on_the_results": {"notes": ["DFT reaches this structure both by itself and after a learned potential has taken the relaxation's first steps. No distortion of lower symmetry was looked for, except any that an order of spins or orbitals brings, so the crystal may be unstable against one.", "The crystal's relaxation began in space group C2/c with 10 atoms in the primitive cell, and ended within 0.03 Å of the higher symmetry of space group R-3m.", "Another structure of this formula, one from Alexandria in space group P4/mbm, lies 6 meV per atom above the crystal.", "No lower state came from starting with parallel spins."]}, "run_times": {"relaxation_and_ground_state": ["The learned potential PET-MAD, first guess at the structure, which DFT may not use (10 atoms): 14 s on 4 vCPUs (Intel Xeon).", "r²SCAN single point, 8 runs: from 6 s (5 atoms, 100 k-points, spin-polarised) to 18 s (10 atoms, 64 k-points, spin-polarised) on 4 vCPUs (Intel Xeon), summing to 90 s.", "r²SCAN single point, 3 runs (10 atoms): from 4 s (200 k-points, spin-polarised, light settings) to 6 s (576 k-points) on 16 vCPUs (AMD EPYC), summing to 14 s.", "r²SCAN relaxation, 6 runs: from 4 s (10 atoms, 100 k-points, 3 steps) to 12 s (10 atoms, 240 k-points, 10 steps) on 16 vCPUs, summing to 51 s.", "r²SCAN relaxation (5 atoms, 448 k-points, 4 steps): 10 s on 4 vCPUs (Intel Xeon).", "r²SCAN single point with band energies (5 atoms, 675 k-points, bands at 264 k-points): 14 s on 4 vCPUs (Intel Xeon).", "Together these used 26 vCPU-minutes."]}}